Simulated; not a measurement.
{"formula": "K2MgSnS4", "space_group": "I-4", "property": "Mössbauer parameters", "of": {"nucleus": "119Sn"}, "method": {"name": "r²SCAN+rVV10", "program": "dft", "known_error": "In our tests its isomer shifts missed 27 measured ones by 0.12 mm/s on average, and its splittings were typically a quarter off, and too large for tin(II)."}, "notes": ["The parameters are for atoms at rest. Velocities are for the γ ray of 23.87 keV. The splitting has the sign of eQVzz, for the excited level's tabulated quadrupole moment Q of −132 mb (Stone, IAEA, INDC(NDS)-0833, 2021).", "The isomer shift is against CaSnO₃ or SnO₂, from the density at the nucleus by a straight line that is fitted to the measured shifts of 27 sites. How well it ranks similar crystals hasn't been tested.", "Spin–orbit coupling is left out, which can move the gradients at and beside Sn. In our tests it moved some heavy elements' by next to nothing, and Bi's in Bi₂Se₃ by over half.", "The remaining notes are on the crystal's structure and ground state.", "The gap in r²SCAN+rVV10 is typically 20 to 30% too narrow, by our tests."], "structure": {"cell": {"a": 7.193, "c": 8.438}, "sites": [["K", "2a", 0, 0, 0], ["K", "2c", 0, 0.5, 0.25], ["Mg", "2b", 0, 0, 0.5], ["Sn", "2d", 0, 0.5, 0.75], ["S", "8g", 0.1684, 0.2648, 0.6082]], "relaxed_in": "r²SCAN+rVV10", "starting_structure": "a calculated one, made by putting other elements into a structure from the Materials Project or the Crystallography Open Database and relaxing it with the learned potential PET-OMat"}, "values": {"sites": {"Sn": {"isomer_shift_mm_per_s": 1.26, "quadrupole_splitting_mm_per_s": -0.49, "Vzz_1e21_V_per_m2": 5.93, "asymmetry": 0, "Vzz_axis": "along c"}}}, "ground_state": {"method": "r²SCAN+rVV10", "program": "dft", "energy_above_hull_meV_per_atom": 15, "magnetic_order": "none"}, "notes_on_the_results": {"notes": ["By Löwdin's projections, Sn's valence shell holds 1.15 s and 2.01 p electrons, of which the p orbital along the axis of Vzz holds 0.67 electrons, and the two across it 0.67 each on average. These counts move charge from anions to cations, so they compare only between sites with like neighbours, and to about 0.03 electron. In our tests an imbalance of under 0.2 electron followed the gradient poorly. In a few test crystals an s electron was worth about +3.6 mm/s of shift, and a p electron −0.4."]}, "run_times": {"this_property": ["r²SCAN+rVV10 single point with electric field gradients (8 atoms, 192 k-points): 18 s on 4 vCPUs (Intel Xeon).", "r²SCAN+rVV10 single point (8 atoms, 192 k-points): 22 s on 4 vCPUs (Intel Xeon).", "Together these used 2.7 vCPU-minutes."]}}